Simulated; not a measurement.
{"formula": "LaPd2Zn", "space_group": "R-3m", "property": "electric field gradients and quadrupole couplings", "method": {"name": "r²SCAN", "program": "our DFT code", "known_error": "In our tests on 74 crystals, 83 quadrupole couplings of various elements lay typically 10% from the measured ones, and within 25% four times in five, though small ones can be far off."}, "notes": ["The gradients are for atoms at rest. Vzz is the tensor's principal value of largest size. A coupling is the size of eQVzz/h, for the isotope's tabulated quadrupole moment Q (Stone, IAEA, INDC(NDS)-0833, 2021).", "The gradient at Pd is what is left of large parts that cancel. In our repeats of gradients over 0.3 × 10²¹ V/m² that passed our other checks, our DFT code's and VASP's sizes differed by over a quarter at 3 of 36 sites of Pd and 12 of 55 of Pt."], "caution": "Some of these results are doubtful; see the notes after them.", "values": {"sites": {"La": {"Vzz_1e21_V_per_m2": -9.72, "asymmetry": 0.0, "Vzz_axis": "along c (towards a neighbouring Pd)", "isotope": "139La", "quadrupole_coupling_size_MHz": 48.4, "highest_NQR_line_MHz": 10.4}, "Pd": {"Vzz_1e21_V_per_m2": 8.57, "asymmetry": 0.0, "isotope": "105Pd", "quadrupole_coupling_size_MHz": 137, "highest_NQR_line_MHz": 41.0}, "Zn": {"Vzz_1e21_V_per_m2": 7.41, "asymmetry": 0.0, "isotope": "67Zn", "quadrupole_coupling_size_MHz": 21.9, "highest_NQR_line_MHz": 6.56}}}, "structure": {"cell": {"a": 4.393, "c": 14.719}, "sites": [["La", "3a", 0, 0, 0], ["Pd", "6c", 0, 0, 0.2095], ["Zn", "3b", 0, 0, 0.5]], "relaxed_in": "r²SCAN", "starting_structure": "a calculated one from the Alexandria database"}, "ground_state": {"method": "r²SCAN", "program": "our DFT code", "energy_above_hull_meV_per_atom": 8, "magnetic_order": "none"}, "notes_on_the_results": {"notes": ["At Pd and Zn, a coarser mesh of k-points may change the gradient by up to a quarter, or by 0.04 × 10²¹ V/m² where it is small."]}, "run_times": {"this_property": ["Our DFT code, r²SCAN single point with electric field gradients, 2 runs (4 atoms): 13 s (5,400 k-points) and 26 s (16,000 k-points) on 16 vCPUs (AMD EPYC)."]}}